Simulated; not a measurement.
{"formula": "Ti2Au6Al", "space_group": "P4_2/mnm", "property": "Bader charges", "method": {"name": "r²SCAN, with Bader's analysis of the density", "program": "our DFT code", "known_error": "In our tests on over 100 crystals, our DFT code's and VASP's mean charges of an element differed by 0.01 e in the median, and by about 0.3 e at most, in perchlorates, where our DFT code's match a calculation with all the electrons."}, "notes": ["Sites are numbered by element in the order of the structure's list, and are given only where an element's atoms differ by 0.05 e or more.", "A Bader charge is not an oxidation state: in a salt it's usually smaller, and in an alloy it also counts how the atoms share the space.", "Our own script averages the atoms' charges, and gives any maximum of the density on a bond between two like atoms of a non-metal or metalloid to those atoms.", "Electrons between the atoms, as in an electride, count as an atom's unless the density has a maximum there.", "The values leave out spin–orbit coupling."], "values": {"mean_charges_e": {"Ti": 1.58, "Au": -0.87, "Al": 2.04}, "charges_of_unlike_sites_e": {"Au1": -1.03, "Au2": -0.78}, "mean_basin_volumes_Å3": {"Ti": 9.9, "Au": 20.9, "Al": 5.8}}, "structure": {"cell": {"a": 8.278, "c": 4.401}, "sites": [["Ti", "4f", 0.2971, 0.2971, 0], ["Au", "4g", 0.373, 0.627, 0], ["Au", "8i", 0.0306, 0.6771, 0], ["Al", "2a", 0, 0, 0]], "relaxed_in": "r²SCAN", "starting_structure": "a calculated one from the Alexandria database"}, "ground_state": {"method": "r²SCAN", "program": "our DFT code", "energy_above_hull_meV_per_atom": 59, "magnetic_order": "none"}, "run_times": {"this_property": ["Our DFT code, r²SCAN single point with Bader charges (18 atoms, 300 k-points): 58 s on 4 vCPUs (Intel Xeon)."]}}